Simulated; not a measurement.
{"formula": "BiMg2VO6", "space_group": "Cmcm", "property": "band gap", "method": {"name": "HSE06, without phonons or spin–orbit coupling, but for the values that name the coupling", "program": "dft", "known_error": "In our tests on 35 oxides of early transition metals to which it gave over 4 eV, HSE06's gap was always wider than the measured one, mostly an edge of absorption, by 1.0 eV on average."}, "notes": ["HSE06's band edges were sought on its k-mesh, at points where the ground state's bands lie at or near their edges, and where its own levels pointed to a narrower gap. So a place that symmetry doesn't fix is usually taken from those bands, and is only rough.", "The change that spin–orbit coupling makes to the gap is from HSE06 made self-consistent with it.", "Coordinates of k are in the reciprocal axes of the conventional cell."], "structure": {"cell": {"a": 7.909, "b": 12.311, "c": 5.447}, "sites": [["Bi", "4c", 0, 0.0921, 0.25], ["Mg", "8g", 0.1918, 0.4114, 0.25], ["V", "4c", 0, 0.698, 0.25], ["O", "8e", 0.1692, 0, 0], ["O", "8f", 0, 0.3838, 0.0084], ["O", "8g", 0.1744, 0.7761, 0.25]], "relaxed_in": "r²SCAN", "starting_structure": "a calculated one from the Materials Project"}, "values": {"band_gap_eV": 4.69, "gap_type": "direct", "valence_top_at": "near k = (0.5, 0, 0)", "conduction_bottom_at": "near k = (0.5, 0, 0)", "least_direct_gap_eV": 4.69, "band_gap_with_spin_orbit_eV": 4.34, "gap_type_with_spin_orbit": "indirect, but nearly direct", "least_direct_gap_with_spin_orbit_eV": 4.35}, "ground_state": {"method": "r²SCAN", "program": "dft", "energy_above_hull_meV_per_atom": 6, "band_gap_eV": 3.73, "band_gap_with_spin_orbit_eV": 3.42, "magnetic_order": "none"}, "run_times": {"this_property": ["HSE06 single point with band energies, 2 runs (20 atoms): 59 s (36 k-points, bands at 3 k-points) and 65 s (3×3×3 k-mesh, bands at 4 k-points) on 16 vCPUs (Intel Xeon).", "HSE06+SOC single point with band energies (20 atoms, 3×3×3 k-mesh, bands at 4 k-points): 7.1 min on 32 vCPUs (AMD EPYC).", "Together these used 4.3 vCPU-hours."]}}